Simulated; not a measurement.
{"series": "Added H atoms in amorphous In–Hf–Zn oxide (In:Hf:Zn = 3:1:2)", "what_changes": "the site", "about": "These values are gathered from the members' own records, and the series may have further members that aren't given here. A pair of members is compared in the methods that have both. The methods disagree on it if two put it in opposite orders, each by more than any stated margin, and it's otherwise too close to tell if one is within that margin. Signs are counted likewise. A percentage is null where the mean size is within the margin. Agreement between methods doesn't show that they're right.", "quantities": [{"quantity": "the level (+1/−1) from the conduction edge, in eV", "methods_and_checks": ["Plane-wave PAW DFT, in periodic amorphous cells of 52 to 72 metal atoms that a learned potential quenched and r²SCAN relaxed. r²SCAN found the structures, and the hybrids are single points there. DD-PBE0 has 1/ε∞ of exact exchange, and HISS is a double range-separated hybrid. \"HSE06, relaxed\" is no single point, but has each structure converged again in HSE06. At each charge DFT relaxed starting structures about the site, and for a full shell that stayed there a learned potential proposed more. The lowest form at the site was taken, which needn't be the lowest in the cell. Where hops were searched, it then settled, step by step, into any lower minimum that it reaches with its electrons kept, either over less than 0.2 eV or, if that minimum is no hop away, by a way no higher than its lowest hop. Values are for the settled form unless they say otherwise. H was searched throughout one sphere, of radius 3.5 Å about an O, so its forms lie at different places. At +1 it's a hydroxyl. At −1 it was searched as H⁻ on metal, and separately as a hydroxyl beside two electrons that metals trap within 4.2 Å of the H, and a level takes the lower of those in each method unless it says otherwise. That second search mostly began by drawing two metals together as the O between them made way, or by making room for a lone pair on any Sn, Sb or Ge. It had no learned potential, hops or settling, so how fast its form arises is unknown, and charge 0 wasn't started from it. A formation energy has the Fermi level at the conduction edge, counts O from ½O₂ and H from ½H₂ at rest, and has Kumagai and Oba's correction for a charge's images. A level (q/q′) is the Fermi level at which those charges tie. Levels are counted from the same method's conduction edge in the perfect cell, with its atoms at rest, so a negative one is in the gap and a positive one in the band. A site that has no such form, as one that traps nothing, has no value. A random sample of defects was repeated, across some tens of amorphous oxides of In or Sn with various other cations. From each method's conduction edge, 136 levels lay on average 0.53 eV higher in r²SCAN than in the RPA with G₀W₀'s edge, and 0.38 higher in HSE06 (20 and 14% of G₀W₀'s gap). DD-PBE0's and HISS's differed from the RPA's by 2 and 4% of it (root mean squares), though their gaps are 19 and 23% wider. None of those was a one-electron level, or that of a hydroxyl's own search. Shallow forms may ionise in a larger cell. Nothing that this method gives for defects in this film has been checked against measurements. Against six measured amorphous oxides with Sn or Mg, HSE06's gaps were on average 31% too narrow, and HISS's and DD-PBE0's 12 and 15% off (root mean squares). What follows is of the same method in oxides of In, Ga and Zn alone. We found no measured thermodynamic level or formation energy of this defect in an amorphous film, so those and their trends with composition are unchecked. r²SCAN and HSE06 make H a shallow donor in crystalline ZnO, In₂O₃ and β-Ga₂O₃, as H or muonium is observed to be, while DD-PBE0 and HISS put its (+1/−1) level 0.3 eV under β-Ga₂O₃'s conduction edge. In dense amorphous InGaZnO₄ each method makes the lowest H⁺ stabler than the lowest H⁻ up to the conduction edge, in all eight cells, and in HSE06 no neutral atom was stable at any of 58 sites, as measured carriers and muons imply. A hydroxyl beside two trapped electrons, which was searched after that check, is stabler than the cell's lowest H⁺ at the edge in one of them in DD-PBE0 and HISS, and in none in r²SCAN or HSE06. With no bar set, H⁻'s filled level there (at the 50 or so sites where it stood out from the valence band) was on average 27% shallower in HSE06 than a measured state that grows with H but may be OH's, and 3 to 6% deeper in HISS and DD-PBE0. Five of hydrogen's harmonic wavenumbers in crystalline ZnO and In₂O₃ were 5.3% from measured ones in r²SCAN (root mean square, with the stretches' anharmonicity taken out), which just misses our bar of 5%. HSE06's gap of amorphous InGaZnO₄ is 21% under measured ones, and DD-PBE0's and HISS's are 8 to 9% over."], "members": [{"member": "cell 1, site 123", "r²SCAN": 0.82, "HSE06": 0.58, "DD-PBE0": 0.26, "HISS": 0.15, "HSE06, relaxed": 0.54}, {"member": "cell 1, site 124", "r²SCAN": 0.49, "HSE06": 0.17, "DD-PBE0": -0.15, "HISS": -0.28, "HSE06, relaxed": 0.15}, {"member": "cell 1, site 98", "r²SCAN": 0.46, "HSE06": 0.18, "DD-PBE0": -0.14, "HISS": -0.26, "HSE06, relaxed": 0.16}, {"member": "cell 2, site 129", "r²SCAN": 0.75, "DD-PBE0": 0.33, "HISS": 0.38, "HSE06, relaxed": 0.61}, {"member": "cell 2, site 131", "r²SCAN": 0.68, "HSE06": 0.57, "DD-PBE0": 0.25, "HISS": 0.22, "HSE06, relaxed": 0.53}, {"member": "cell 2, site 99", "note": "Its trapped form is shallow in r²SCAN.", "r²SCAN": 0.68, "HSE06": 0.47, "DD-PBE0": 0.16, "HISS": 0.22, "HSE06, relaxed": 0.41}, {"member": "cell 3, site 108", "r²SCAN": 0.71, "HSE06": 0.64, "DD-PBE0": 0.32, "HISS": 0.36, "HSE06, relaxed": 0.61}, {"member": "cell 3, site 78", "note": "Its defect led to a lower form of the cell. Its trapped form is shallow in r²SCAN.", "r²SCAN": 0.88, "DD-PBE0": 0.42, "HISS": 0.54, "HSE06, relaxed": 0.69}, {"member": "cell 3, site 84", "r²SCAN": 0.31, "HSE06": 0.08, "DD-PBE0": -0.24, "HISS": -0.3, "HSE06, relaxed": 0.05}, {"member": "cell 4, site 114", "r²SCAN": 0.83, "HSE06": 0.7, "DD-PBE0": 0.38, "HISS": 0.42, "HSE06, relaxed": 0.67}, {"member": "cell 4, site 125", "r²SCAN": 0.43, "HSE06": 0.27, "DD-PBE0": -0.05, "HISS": -0.02, "HSE06, relaxed": 0.23}, {"member": "cell 4, site 89", "r²SCAN": 0.53, "HSE06": 0.35, "DD-PBE0": 0.03, "HISS": 0.07, "HSE06, relaxed": 0.33}, {"member": "cell 5, site 60", "note": "Its trapped form is shallow in r²SCAN.", "r²SCAN": 0.58, "HSE06": 0.34, "DD-PBE0": 0.03, "HISS": 0.02, "HSE06, relaxed": 0.32}, {"member": "cell 5, site 66", "note": "Its trapped form is shallow in r²SCAN.", "r²SCAN": 0.51, "HSE06": 0.37, "DD-PBE0": 0.05, "HISS": 0.15, "HSE06, relaxed": 0.33}, {"member": "cell 5, site 77", "r²SCAN": 0.57, "HSE06": 0.36, "DD-PBE0": 0.05, "HISS": 0.05, "HSE06, relaxed": 0.32}, {"member": "cell 6, site 61", "r²SCAN": 0.34, "HSE06": 0.12, "DD-PBE0": -0.19, "HISS": -0.19, "HSE06, relaxed": 0.1}, {"member": "cell 6, site 91", "r²SCAN": 0.54, "HSE06": 0.41, "DD-PBE0": 0.09, "HISS": 0.19, "HSE06, relaxed": 0.38}, {"member": "cell 6, site 97", "r²SCAN": 0.56, "HSE06": 0.36, "DD-PBE0": 0.04, "HISS": 0.03, "HSE06, relaxed": 0.34}]}, {"quantity": "the level (+1/−1) from the conduction edge once each charge has made the most downhill of its lowest few hops, if any, in eV", "methods_and_checks": ["Plane-wave PAW DFT, in periodic amorphous cells of 52 to 72 metal atoms that a learned potential quenched and r²SCAN relaxed. r²SCAN found the structures, and the hybrids are single points there. DD-PBE0 has 1/ε∞ of exact exchange, and HISS is a double range-separated hybrid. \"HSE06, relaxed\" is no single point, but has each structure converged again in HSE06. At each charge DFT relaxed starting structures about the site, and for a full shell that stayed there a learned potential proposed more. The lowest form at the site was taken, which needn't be the lowest in the cell. Where hops were searched, it then settled, step by step, into any lower minimum that it reaches with its electrons kept, either over less than 0.2 eV or, if that minimum is no hop away, by a way no higher than its lowest hop. Values are for the settled form unless they say otherwise. H was searched throughout one sphere, of radius 3.5 Å about an O, so its forms lie at different places. At +1 it's a hydroxyl. At −1 it was searched as H⁻ on metal, and separately as a hydroxyl beside two electrons that metals trap within 4.2 Å of the H, and a level takes the lower of those in each method unless it says otherwise. That second search mostly began by drawing two metals together as the O between them made way, or by making room for a lone pair on any Sn, Sb or Ge. It had no learned potential, hops or settling, so how fast its form arises is unknown, and charge 0 wasn't started from it. A formation energy has the Fermi level at the conduction edge, counts O from ½O₂ and H from ½H₂ at rest, and has Kumagai and Oba's correction for a charge's images. A level (q/q′) is the Fermi level at which those charges tie. Levels are counted from the same method's conduction edge in the perfect cell, with its atoms at rest, so a negative one is in the gap and a positive one in the band. A site that has no such form, as one that traps nothing, has no value. A random sample of defects was repeated, across some tens of amorphous oxides of In or Sn with various other cations. From each method's conduction edge, 136 levels lay on average 0.53 eV higher in r²SCAN than in the RPA with G₀W₀'s edge, and 0.38 higher in HSE06 (20 and 14% of G₀W₀'s gap). DD-PBE0's and HISS's differed from the RPA's by 2 and 4% of it (root mean squares), though their gaps are 19 and 23% wider. None of those was a one-electron level, or that of a hydroxyl's own search. Shallow forms may ionise in a larger cell. Nothing that this method gives for defects in this film has been checked against measurements. Against six measured amorphous oxides with Sn or Mg, HSE06's gaps were on average 31% too narrow, and HISS's and DD-PBE0's 12 and 15% off (root mean squares). What follows is of the same method in oxides of In, Ga and Zn alone. We found no measured thermodynamic level or formation energy of this defect in an amorphous film, so those and their trends with composition are unchecked. r²SCAN and HSE06 make H a shallow donor in crystalline ZnO, In₂O₃ and β-Ga₂O₃, as H or muonium is observed to be, while DD-PBE0 and HISS put its (+1/−1) level 0.3 eV under β-Ga₂O₃'s conduction edge. In dense amorphous InGaZnO₄ each method makes the lowest H⁺ stabler than the lowest H⁻ up to the conduction edge, in all eight cells, and in HSE06 no neutral atom was stable at any of 58 sites, as measured carriers and muons imply. A hydroxyl beside two trapped electrons, which was searched after that check, is stabler than the cell's lowest H⁺ at the edge in one of them in DD-PBE0 and HISS, and in none in r²SCAN or HSE06. With no bar set, H⁻'s filled level there (at the 50 or so sites where it stood out from the valence band) was on average 27% shallower in HSE06 than a measured state that grows with H but may be OH's, and 3 to 6% deeper in HISS and DD-PBE0. Five of hydrogen's harmonic wavenumbers in crystalline ZnO and In₂O₃ were 5.3% from measured ones in r²SCAN (root mean square, with the stretches' anharmonicity taken out), which just misses our bar of 5%. HSE06's gap of amorphous InGaZnO₄ is 21% under measured ones, and DD-PBE0's and HISS's are 8 to 9% over."], "members": [{"member": "cell 1, site 123", "r²SCAN": 0.82, "HSE06": 0.58, "DD-PBE0": 0.26, "HISS": 0.15, "HSE06, relaxed": 0.54}, {"member": "cell 1, site 124", "r²SCAN": 0.49, "HSE06": 0.17, "DD-PBE0": -0.15, "HISS": -0.28, "HSE06, relaxed": 0.15}, {"member": "cell 1, site 98", "r²SCAN": 0.46, "HSE06": 0.18, "DD-PBE0": -0.14, "HISS": -0.26, "HSE06, relaxed": 0.16}, {"member": "cell 2, site 129", "r²SCAN": 0.75, "DD-PBE0": 0.33, "HISS": 0.34, "HSE06, relaxed": 0.61}, {"member": "cell 2, site 131", "r²SCAN": 0.68, "HSE06": 0.57, "DD-PBE0": 0.25, "HISS": 0.22, "HSE06, relaxed": 0.53}, {"member": "cell 2, site 99", "note": "Its trapped form is shallow in r²SCAN.", "r²SCAN": 0.68, "HSE06": 0.47, "DD-PBE0": 0.16, "HISS": 0.22, "HSE06, relaxed": 0.41}, {"member": "cell 3, site 108", "r²SCAN": 0.71, "HSE06": 0.64, "DD-PBE0": 0.32, "HISS": 0.36, "HSE06, relaxed": 0.61}, {"member": "cell 3, site 78", "note": "Its defect led to a lower form of the cell. Its trapped form is shallow in r²SCAN.", "r²SCAN": 0.88, "DD-PBE0": 0.42, "HISS": 0.54, "HSE06, relaxed": 0.69}, {"member": "cell 3, site 84", "r²SCAN": 0.43, "HSE06": 0.16, "DD-PBE0": -0.16, "HISS": -0.23, "HSE06, relaxed": 0.13}, {"member": "cell 4, site 114", "r²SCAN": 0.83, "HSE06": 0.7, "DD-PBE0": 0.38, "HISS": 0.42, "HSE06, relaxed": 0.67}, {"member": "cell 4, site 125", "r²SCAN": 0.43, "HSE06": 0.27, "DD-PBE0": -0.05, "HISS": -0.02, "HSE06, relaxed": 0.23}, {"member": "cell 4, site 89", "r²SCAN": 0.53, "HSE06": 0.35, "DD-PBE0": 0.03, "HISS": 0.07, "HSE06, relaxed": 0.33}, {"member": "cell 5, site 60", "note": "Its trapped form is shallow in r²SCAN.", "r²SCAN": 0.58, "HSE06": 0.34, "DD-PBE0": 0.03, "HISS": 0.02, "HSE06, relaxed": 0.32}, {"member": "cell 5, site 66", "note": "Its trapped form is shallow in r²SCAN.", "r²SCAN": 0.51, "HSE06": 0.37, "DD-PBE0": 0.05, "HISS": 0.15, "HSE06, relaxed": 0.33}, {"member": "cell 5, site 77", "r²SCAN": 0.51, "HSE06": 0.33, "DD-PBE0": 0.02, "HISS": 0.04, "HSE06, relaxed": 0.27}, {"member": "cell 6, site 61", "r²SCAN": 0.45, "HSE06": 0.17, "DD-PBE0": -0.15, "HISS": -0.2, "HSE06, relaxed": 0.14}, {"member": "cell 6, site 91", "r²SCAN": 0.54, "HSE06": 0.41, "DD-PBE0": 0.09, "HISS": 0.19, "HSE06, relaxed": 0.38}, {"member": "cell 6, site 97", "r²SCAN": 0.56, "HSE06": 0.36, "DD-PBE0": 0.04, "HISS": 0.03, "HSE06, relaxed": 0.34}]}, {"quantity": "the formation energy at charge +1, in eV", "methods_and_checks": ["Plane-wave PAW DFT, in periodic amorphous cells of 52 to 72 metal atoms that a learned potential quenched and r²SCAN relaxed. r²SCAN found the structures, and the hybrids are single points there. DD-PBE0 has 1/ε∞ of exact exchange, and HISS is a double range-separated hybrid. \"HSE06, relaxed\" is no single point, but has each structure converged again in HSE06. At each charge DFT relaxed starting structures about the site, and for a full shell that stayed there a learned potential proposed more. The lowest form at the site was taken, which needn't be the lowest in the cell. Where hops were searched, it then settled, step by step, into any lower minimum that it reaches with its electrons kept, either over less than 0.2 eV or, if that minimum is no hop away, by a way no higher than its lowest hop. Values are for the settled form unless they say otherwise. H was searched throughout one sphere, of radius 3.5 Å about an O, so its forms lie at different places. At +1 it's a hydroxyl. At −1 it was searched as H⁻ on metal, and separately as a hydroxyl beside two electrons that metals trap within 4.2 Å of the H, and a level takes the lower of those in each method unless it says otherwise. That second search mostly began by drawing two metals together as the O between them made way, or by making room for a lone pair on any Sn, Sb or Ge. It had no learned potential, hops or settling, so how fast its form arises is unknown, and charge 0 wasn't started from it. A formation energy has the Fermi level at the conduction edge, counts O from ½O₂ and H from ½H₂ at rest, and has Kumagai and Oba's correction for a charge's images. A level (q/q′) is the Fermi level at which those charges tie. Levels are counted from the same method's conduction edge in the perfect cell, with its atoms at rest, so a negative one is in the gap and a positive one in the band. A site that has no such form, as one that traps nothing, has no value. A random sample of defects was repeated, across some tens of amorphous oxides of In or Sn with various other cations. From each method's conduction edge, 136 levels lay on average 0.53 eV higher in r²SCAN than in the RPA with G₀W₀'s edge, and 0.38 higher in HSE06 (20 and 14% of G₀W₀'s gap). DD-PBE0's and HISS's differed from the RPA's by 2 and 4% of it (root mean squares), though their gaps are 19 and 23% wider. None of those was a one-electron level, or that of a hydroxyl's own search. Shallow forms may ionise in a larger cell. Nothing that this method gives for defects in this film has been checked against measurements. Against six measured amorphous oxides with Sn or Mg, HSE06's gaps were on average 31% too narrow, and HISS's and DD-PBE0's 12 and 15% off (root mean squares). What follows is of the same method in oxides of In, Ga and Zn alone. We found no measured thermodynamic level or formation energy of this defect in an amorphous film, so those and their trends with composition are unchecked. r²SCAN and HSE06 make H a shallow donor in crystalline ZnO, In₂O₃ and β-Ga₂O₃, as H or muonium is observed to be, while DD-PBE0 and HISS put its (+1/−1) level 0.3 eV under β-Ga₂O₃'s conduction edge. In dense amorphous InGaZnO₄ each method makes the lowest H⁺ stabler than the lowest H⁻ up to the conduction edge, in all eight cells, and in HSE06 no neutral atom was stable at any of 58 sites, as measured carriers and muons imply. A hydroxyl beside two trapped electrons, which was searched after that check, is stabler than the cell's lowest H⁺ at the edge in one of them in DD-PBE0 and HISS, and in none in r²SCAN or HSE06. With no bar set, H⁻'s filled level there (at the 50 or so sites where it stood out from the valence band) was on average 27% shallower in HSE06 than a measured state that grows with H but may be OH's, and 3 to 6% deeper in HISS and DD-PBE0. Five of hydrogen's harmonic wavenumbers in crystalline ZnO and In₂O₃ were 5.3% from measured ones in r²SCAN (root mean square, with the stretches' anharmonicity taken out), which just misses our bar of 5%. HSE06's gap of amorphous InGaZnO₄ is 21% under measured ones, and DD-PBE0's and HISS's are 8 to 9% over."], "members": [{"member": "cell 1, site 123", "note": "Its own metals are InZn2.", "r²SCAN": -0.79, "HSE06": -0.6, "DD-PBE0": -0.29, "HISS": -0.22, "HSE06, relaxed": -0.57}, {"member": "cell 1, site 124", "note": "Its own metals are In2Hf.", "r²SCAN": -0.86, "HSE06": -0.59, "DD-PBE0": -0.28, "HISS": -0.13, "HSE06, relaxed": -0.56}, {"member": "cell 1, site 98", "note": "Its own metals are In2.", "r²SCAN": -0.45, "HSE06": -0.28, "DD-PBE0": 0.04, "HISS": 0.05, "HSE06, relaxed": -0.26}, {"member": "cell 2, site 129", "note": "Its own metals are InHfZn.", "r²SCAN": -0.59, "HSE06": -0.46, "DD-PBE0": -0.14, "HISS": -0.21, "HSE06, relaxed": -0.42}, {"member": "cell 2, site 131", "note": "Its own metals are In2Hf.", "r²SCAN": -0.45, "HSE06": -0.3, "DD-PBE0": 0.02, "HISS": 0.04, "HSE06, relaxed": -0.26}, {"member": "cell 2, site 99", "note": "Its own metals are InZn2.", "r²SCAN": -0.6, "HSE06": -0.49, "DD-PBE0": -0.18, "HISS": -0.21, "HSE06, relaxed": -0.45}, {"member": "cell 3, site 108", "note": "Its own metals are Zn3.", "r²SCAN": -0.68, "HSE06": -0.56, "DD-PBE0": -0.24, "HISS": -0.27, "HSE06, relaxed": -0.54}, {"member": "cell 3, site 78", "note": "Its own metals are InZn. Its defect led to a lower form of the cell.", "r²SCAN": -1.37, "HSE06": -1.3, "DD-PBE0": -0.99, "HISS": -1.1, "HSE06, relaxed": -1.28}, {"member": "cell 3, site 84", "note": "Its own metals are In2Hf.", "r²SCAN": -0.3, "HSE06": -0.2, "DD-PBE0": 0.12, "HISS": 0.14, "HSE06, relaxed": -0.17}, {"member": "cell 4, site 114", "note": "Its own metals are Zn3.", "r²SCAN": -0.61, "HSE06": -0.51, "DD-PBE0": -0.19, "HISS": -0.23, "HSE06, relaxed": -0.47}, {"member": "cell 4, site 125", "note": "Its own metals are In2Zn.", "r²SCAN": -0.63, "HSE06": -0.45, "DD-PBE0": -0.13, "HISS": -0.09, "HSE06, relaxed": -0.4}, {"member": "cell 4, site 89", "note": "Its own metals are HfZn.", "r²SCAN": -0.93, "DD-PBE0": -0.42, "HISS": -0.39, "HSE06, relaxed": -0.71}, {"member": "cell 5, site 60", "note": "Its own metals are HfZn2.", "r²SCAN": -0.47, "HSE06": -0.26, "DD-PBE0": 0.05, "HISS": 0.11, "HSE06, relaxed": -0.25}, {"member": "cell 5, site 66", "note": "Its own metals are In2Zn.", "r²SCAN": -0.41, "HSE06": -0.26, "DD-PBE0": 0.06, "HISS": 0.03, "HSE06, relaxed": -0.23}, {"member": "cell 5, site 77", "note": "Its own metals are InZn.", "r²SCAN": -0.64, "HSE06": -0.5, "DD-PBE0": -0.19, "HISS": -0.21, "HSE06, relaxed": -0.46}, {"member": "cell 6, site 61", "note": "Its own metals are InZn2.", "r²SCAN": -0.37, "HSE06": -0.24, "DD-PBE0": 0.07, "HISS": 0.06, "HSE06, relaxed": -0.21}, {"member": "cell 6, site 91", "note": "Its own metals are HfZn.", "r²SCAN": -0.36, "HSE06": -0.18, "DD-PBE0": 0.14, "HISS": 0.22, "HSE06, relaxed": -0.15}, {"member": "cell 6, site 97", "note": "Its own metals are In3.", "r²SCAN": -0.93, "HSE06": -0.77, "DD-PBE0": -0.46, "HISS": -0.47, "HSE06, relaxed": -0.75}]}, {"quantity": "the formation energy at charge −1, in eV", "methods_and_checks": ["Plane-wave PAW DFT, in periodic amorphous cells of 52 to 72 metal atoms that a learned potential quenched and r²SCAN relaxed. r²SCAN found the structures, and the hybrids are single points there. DD-PBE0 has 1/ε∞ of exact exchange, and HISS is a double range-separated hybrid. \"HSE06, relaxed\" is no single point, but has each structure converged again in HSE06. At each charge DFT relaxed starting structures about the site, and for a full shell that stayed there a learned potential proposed more. The lowest form at the site was taken, which needn't be the lowest in the cell. Where hops were searched, it then settled, step by step, into any lower minimum that it reaches with its electrons kept, either over less than 0.2 eV or, if that minimum is no hop away, by a way no higher than its lowest hop. Values are for the settled form unless they say otherwise. H was searched throughout one sphere, of radius 3.5 Å about an O, so its forms lie at different places. At +1 it's a hydroxyl. At −1 it was searched as H⁻ on metal, and separately as a hydroxyl beside two electrons that metals trap within 4.2 Å of the H, and a level takes the lower of those in each method unless it says otherwise. That second search mostly began by drawing two metals together as the O between them made way, or by making room for a lone pair on any Sn, Sb or Ge. It had no learned potential, hops or settling, so how fast its form arises is unknown, and charge 0 wasn't started from it. A formation energy has the Fermi level at the conduction edge, counts O from ½O₂ and H from ½H₂ at rest, and has Kumagai and Oba's correction for a charge's images. A level (q/q′) is the Fermi level at which those charges tie. Levels are counted from the same method's conduction edge in the perfect cell, with its atoms at rest, so a negative one is in the gap and a positive one in the band. A site that has no such form, as one that traps nothing, has no value. A random sample of defects was repeated, across some tens of amorphous oxides of In or Sn with various other cations. From each method's conduction edge, 136 levels lay on average 0.53 eV higher in r²SCAN than in the RPA with G₀W₀'s edge, and 0.38 higher in HSE06 (20 and 14% of G₀W₀'s gap). DD-PBE0's and HISS's differed from the RPA's by 2 and 4% of it (root mean squares), though their gaps are 19 and 23% wider. None of those was a one-electron level, or that of a hydroxyl's own search. Shallow forms may ionise in a larger cell. Nothing that this method gives for defects in this film has been checked against measurements. Against six measured amorphous oxides with Sn or Mg, HSE06's gaps were on average 31% too narrow, and HISS's and DD-PBE0's 12 and 15% off (root mean squares). What follows is of the same method in oxides of In, Ga and Zn alone. We found no measured thermodynamic level or formation energy of this defect in an amorphous film, so those and their trends with composition are unchecked. r²SCAN and HSE06 make H a shallow donor in crystalline ZnO, In₂O₃ and β-Ga₂O₃, as H or muonium is observed to be, while DD-PBE0 and HISS put its (+1/−1) level 0.3 eV under β-Ga₂O₃'s conduction edge. In dense amorphous InGaZnO₄ each method makes the lowest H⁺ stabler than the lowest H⁻ up to the conduction edge, in all eight cells, and in HSE06 no neutral atom was stable at any of 58 sites, as measured carriers and muons imply. A hydroxyl beside two trapped electrons, which was searched after that check, is stabler than the cell's lowest H⁺ at the edge in one of them in DD-PBE0 and HISS, and in none in r²SCAN or HSE06. With no bar set, H⁻'s filled level there (at the 50 or so sites where it stood out from the valence band) was on average 27% shallower in HSE06 than a measured state that grows with H but may be OH's, and 3 to 6% deeper in HISS and DD-PBE0. Five of hydrogen's harmonic wavenumbers in crystalline ZnO and In₂O₃ were 5.3% from measured ones in r²SCAN (root mean square, with the stretches' anharmonicity taken out), which just misses our bar of 5%. HSE06's gap of amorphous InGaZnO₄ is 21% under measured ones, and DD-PBE0's and HISS's are 8 to 9% over."], "members": [{"member": "cell 1, site 123", "r²SCAN": 0.86, "DD-PBE0": 0.23, "HISS": 0.09, "HSE06, relaxed": 0.5}, {"member": "cell 1, site 124", "r²SCAN": 0.12, "HSE06": -0.25, "DD-PBE0": -0.57, "HISS": -0.7, "HSE06, relaxed": -0.25}, {"member": "cell 1, site 98", "r²SCAN": 0.48, "HSE06": 0.09, "DD-PBE0": -0.24, "HISS": -0.48, "HSE06, relaxed": 0.06}, {"member": "cell 2, site 129", "r²SCAN": 0.9, "HSE06": 0.85, "DD-PBE0": 0.53, "HISS": 0.54, "HSE06, relaxed": 0.81}, {"member": "cell 2, site 131", "r²SCAN": 0.9, "HSE06": 0.85, "DD-PBE0": 0.52, "HISS": 0.48, "HSE06, relaxed": 0.81}, {"member": "cell 2, site 99", "note": "Its trapped form is shallow in r²SCAN.", "r²SCAN": 0.75, "HSE06": 0.44, "DD-PBE0": 0.14, "HISS": 0.22, "HSE06, relaxed": 0.37}, {"member": "cell 3, site 108", "HSE06": 0.72, "DD-PBE0": 0.39, "HISS": 0.46, "HSE06, relaxed": 0.69}, {"member": "cell 3, site 78", "note": "Its defect led to a lower form of the cell. Its trapped form is shallow in r²SCAN.", "r²SCAN": 0.39, "HSE06": 0.15, "DD-PBE0": -0.15, "HISS": -0.01, "HSE06, relaxed": 0.1}, {"member": "cell 3, site 84", "r²SCAN": 0.31, "HSE06": -0.05, "DD-PBE0": -0.36, "HISS": -0.46, "HSE06, relaxed": -0.07}, {"member": "cell 4, site 114", "r²SCAN": 1.04, "HSE06": 0.9, "DD-PBE0": 0.57, "HISS": 0.61, "HSE06, relaxed": 0.86}, {"member": "cell 4, site 125", "r²SCAN": 0.24, "HSE06": 0.1, "DD-PBE0": -0.23, "HISS": -0.12, "HSE06, relaxed": 0.06}, {"member": "cell 4, site 89", "r²SCAN": 0.13, "HSE06": -0.03, "DD-PBE0": -0.36, "HISS": -0.24, "HSE06, relaxed": -0.06}, {"member": "cell 5, site 60", "note": "Its trapped form is shallow in r²SCAN.", "r²SCAN": 0.68, "HSE06": 0.43, "DD-PBE0": 0.12, "HISS": 0.15, "HSE06, relaxed": 0.39}, {"member": "cell 5, site 66", "note": "Its trapped form is shallow in r²SCAN.", "r²SCAN": 0.62, "HSE06": 0.48, "DD-PBE0": 0.16, "HISS": 0.33, "HSE06, relaxed": 0.43}, {"member": "cell 5, site 77", "r²SCAN": 0.49, "HSE06": 0.23, "DD-PBE0": -0.09, "HISS": -0.1, "HSE06, relaxed": 0.19}, {"member": "cell 6, site 61", "r²SCAN": 0.32, "HSE06": 0.0, "DD-PBE0": -0.31, "HISS": -0.32, "HSE06, relaxed": -0.02}, {"member": "cell 6, site 91", "DD-PBE0": 0.33, "HISS": 0.61, "HSE06, relaxed": 0.6}, {"member": "cell 6, site 97", "r²SCAN": 0.19, "HSE06": -0.05, "DD-PBE0": -0.38, "HISS": -0.4, "HSE06, relaxed": -0.08}]}, {"quantity": "the level (+1/−1) from the conduction edge with H⁻ alone at −1, in eV", "methods_and_checks": ["Plane-wave PAW DFT, in periodic amorphous cells of 52 to 72 metal atoms that a learned potential quenched and r²SCAN relaxed. r²SCAN found the structures, and the hybrids are single points there. DD-PBE0 has 1/ε∞ of exact exchange, and HISS is a double range-separated hybrid. \"HSE06, relaxed\" is no single point, but has each structure converged again in HSE06. At each charge DFT relaxed starting structures about the site, and for a full shell that stayed there a learned potential proposed more. The lowest form at the site was taken, which needn't be the lowest in the cell. Where hops were searched, it then settled, step by step, into any lower minimum that it reaches with its electrons kept, either over less than 0.2 eV or, if that minimum is no hop away, by a way no higher than its lowest hop. Values are for the settled form unless they say otherwise. H was searched throughout one sphere, of radius 3.5 Å about an O, so its forms lie at different places. At +1 it's a hydroxyl. At −1 it was searched as H⁻ on metal, and separately as a hydroxyl beside two electrons that metals trap within 4.2 Å of the H, and a level takes the lower of those in each method unless it says otherwise. That second search mostly began by drawing two metals together as the O between them made way, or by making room for a lone pair on any Sn, Sb or Ge. It had no learned potential, hops or settling, so how fast its form arises is unknown, and charge 0 wasn't started from it. A formation energy has the Fermi level at the conduction edge, counts O from ½O₂ and H from ½H₂ at rest, and has Kumagai and Oba's correction for a charge's images. A level (q/q′) is the Fermi level at which those charges tie. Levels are counted from the same method's conduction edge in the perfect cell, with its atoms at rest, so a negative one is in the gap and a positive one in the band. A site that has no such form, as one that traps nothing, has no value. A random sample of defects was repeated, across some tens of amorphous oxides of In or Sn with various other cations. From each method's conduction edge, 136 levels lay on average 0.53 eV higher in r²SCAN than in the RPA with G₀W₀'s edge, and 0.38 higher in HSE06 (20 and 14% of G₀W₀'s gap). DD-PBE0's and HISS's differed from the RPA's by 2 and 4% of it (root mean squares), though their gaps are 19 and 23% wider. None of those was a one-electron level, or that of a hydroxyl's own search. Shallow forms may ionise in a larger cell. Nothing that this method gives for defects in this film has been checked against measurements. Against six measured amorphous oxides with Sn or Mg, HSE06's gaps were on average 31% too narrow, and HISS's and DD-PBE0's 12 and 15% off (root mean squares). What follows is of the same method in oxides of In, Ga and Zn alone. We found no measured thermodynamic level or formation energy of this defect in an amorphous film, so those and their trends with composition are unchecked. r²SCAN and HSE06 make H a shallow donor in crystalline ZnO, In₂O₃ and β-Ga₂O₃, as H or muonium is observed to be, while DD-PBE0 and HISS put its (+1/−1) level 0.3 eV under β-Ga₂O₃'s conduction edge. In dense amorphous InGaZnO₄ each method makes the lowest H⁺ stabler than the lowest H⁻ up to the conduction edge, in all eight cells, and in HSE06 no neutral atom was stable at any of 58 sites, as measured carriers and muons imply. A hydroxyl beside two trapped electrons, which was searched after that check, is stabler than the cell's lowest H⁺ at the edge in one of them in DD-PBE0 and HISS, and in none in r²SCAN or HSE06. With no bar set, H⁻'s filled level there (at the 50 or so sites where it stood out from the valence band) was on average 27% shallower in HSE06 than a measured state that grows with H but may be OH's, and 3 to 6% deeper in HISS and DD-PBE0. Five of hydrogen's harmonic wavenumbers in crystalline ZnO and In₂O₃ were 5.3% from measured ones in r²SCAN (root mean square, with the stretches' anharmonicity taken out), which just misses our bar of 5%. HSE06's gap of amorphous InGaZnO₄ is 21% under measured ones, and DD-PBE0's and HISS's are 8 to 9% over."], "members": [{"member": "cell 1, site 123", "r²SCAN": 0.82, "HSE06": 0.7, "DD-PBE0": 0.38, "HISS": 0.35}, {"member": "cell 1, site 124", "r²SCAN": 0.61, "HSE06": 0.36, "DD-PBE0": 0.04, "HISS": -0.15, "HSE06, relaxed": 0.32}, {"member": "cell 1, site 98", "r²SCAN": 0.84, "HSE06": 0.71, "DD-PBE0": 0.39, "HISS": 0.41, "HSE06, relaxed": 0.69}, {"member": "cell 2, site 129", "r²SCAN": 0.85, "HSE06": 0.69, "DD-PBE0": 0.37, "HISS": 0.38}, {"member": "cell 2, site 131", "r²SCAN": 0.81, "HSE06": 0.63, "DD-PBE0": 0.31, "HISS": 0.22, "HSE06, relaxed": 0.6}, {"member": "cell 2, site 99", "r²SCAN": 0.89, "DD-PBE0": 0.41, "HISS": 0.34, "HSE06, relaxed": 0.69}, {"member": "cell 3, site 108", "r²SCAN": 0.71, "HSE06": 0.64, "DD-PBE0": 0.32, "HISS": 0.36, "HSE06, relaxed": 0.61}, {"member": "cell 3, site 78", "note": "Its defect led to a lower form of the cell.", "r²SCAN": 1.08, "HSE06": 0.92, "DD-PBE0": 0.61, "HSE06, relaxed": 0.89}, {"member": "cell 3, site 84", "r²SCAN": 0.31, "HSE06": 0.12, "DD-PBE0": -0.2, "HISS": -0.3, "HSE06, relaxed": 0.1}, {"member": "cell 4, site 114", "r²SCAN": 0.83, "DD-PBE0": 0.41, "HISS": 0.42, "HSE06, relaxed": 0.69}, {"member": "cell 4, site 125", "r²SCAN": 0.47, "HSE06": 0.35, "DD-PBE0": 0.02, "HISS": -0.02, "HSE06, relaxed": 0.3}, {"member": "cell 4, site 89", "HSE06": 0.52, "DD-PBE0": 0.19, "HISS": 0.16, "HSE06, relaxed": 0.49}, {"member": "cell 5, site 60", "r²SCAN": 0.72, "HSE06": 0.49, "DD-PBE0": 0.17, "HISS": 0.05, "HSE06, relaxed": 0.47}, {"member": "cell 5, site 66", "HSE06": 0.54, "DD-PBE0": 0.22, "HISS": 0.24, "HSE06, relaxed": 0.5}, {"member": "cell 5, site 77", "HSE06": 0.52, "DD-PBE0": 0.19, "HISS": 0.16, "HSE06, relaxed": 0.48}, {"member": "cell 6, site 61", "r²SCAN": 0.72, "HSE06": 0.62, "DD-PBE0": 0.3, "HISS": 0.33, "HSE06, relaxed": 0.59}, {"member": "cell 6, site 91", "HSE06": 0.6, "DD-PBE0": 0.27, "HISS": 0.23, "HSE06, relaxed": 0.56}, {"member": "cell 6, site 97", "r²SCAN": 0.99, "HSE06": 0.85, "DD-PBE0": 0.53, "HISS": 0.53, "HSE06, relaxed": 0.82}]}, {"quantity": "the formation energy at charge −1 with H⁻ alone, in eV", "methods_and_checks": ["Plane-wave PAW DFT, in periodic amorphous cells of 52 to 72 metal atoms that a learned potential quenched and r²SCAN relaxed. r²SCAN found the structures, and the hybrids are single points there. DD-PBE0 has 1/ε∞ of exact exchange, and HISS is a double range-separated hybrid. \"HSE06, relaxed\" is no single point, but has each structure converged again in HSE06. At each charge DFT relaxed starting structures about the site, and for a full shell that stayed there a learned potential proposed more. The lowest form at the site was taken, which needn't be the lowest in the cell. Where hops were searched, it then settled, step by step, into any lower minimum that it reaches with its electrons kept, either over less than 0.2 eV or, if that minimum is no hop away, by a way no higher than its lowest hop. Values are for the settled form unless they say otherwise. H was searched throughout one sphere, of radius 3.5 Å about an O, so its forms lie at different places. At +1 it's a hydroxyl. At −1 it was searched as H⁻ on metal, and separately as a hydroxyl beside two electrons that metals trap within 4.2 Å of the H, and a level takes the lower of those in each method unless it says otherwise. That second search mostly began by drawing two metals together as the O between them made way, or by making room for a lone pair on any Sn, Sb or Ge. It had no learned potential, hops or settling, so how fast its form arises is unknown, and charge 0 wasn't started from it. A formation energy has the Fermi level at the conduction edge, counts O from ½O₂ and H from ½H₂ at rest, and has Kumagai and Oba's correction for a charge's images. A level (q/q′) is the Fermi level at which those charges tie. Levels are counted from the same method's conduction edge in the perfect cell, with its atoms at rest, so a negative one is in the gap and a positive one in the band. A site that has no such form, as one that traps nothing, has no value. A random sample of defects was repeated, across some tens of amorphous oxides of In or Sn with various other cations. From each method's conduction edge, 136 levels lay on average 0.53 eV higher in r²SCAN than in the RPA with G₀W₀'s edge, and 0.38 higher in HSE06 (20 and 14% of G₀W₀'s gap). DD-PBE0's and HISS's differed from the RPA's by 2 and 4% of it (root mean squares), though their gaps are 19 and 23% wider. None of those was a one-electron level, or that of a hydroxyl's own search. Shallow forms may ionise in a larger cell. Nothing that this method gives for defects in this film has been checked against measurements. Against six measured amorphous oxides with Sn or Mg, HSE06's gaps were on average 31% too narrow, and HISS's and DD-PBE0's 12 and 15% off (root mean squares). What follows is of the same method in oxides of In, Ga and Zn alone. We found no measured thermodynamic level or formation energy of this defect in an amorphous film, so those and their trends with composition are unchecked. r²SCAN and HSE06 make H a shallow donor in crystalline ZnO, In₂O₃ and β-Ga₂O₃, as H or muonium is observed to be, while DD-PBE0 and HISS put its (+1/−1) level 0.3 eV under β-Ga₂O₃'s conduction edge. In dense amorphous InGaZnO₄ each method makes the lowest H⁺ stabler than the lowest H⁻ up to the conduction edge, in all eight cells, and in HSE06 no neutral atom was stable at any of 58 sites, as measured carriers and muons imply. A hydroxyl beside two trapped electrons, which was searched after that check, is stabler than the cell's lowest H⁺ at the edge in one of them in DD-PBE0 and HISS, and in none in r²SCAN or HSE06. With no bar set, H⁻'s filled level there (at the 50 or so sites where it stood out from the valence band) was on average 27% shallower in HSE06 than a measured state that grows with H but may be OH's, and 3 to 6% deeper in HISS and DD-PBE0. Five of hydrogen's harmonic wavenumbers in crystalline ZnO and In₂O₃ were 5.3% from measured ones in r²SCAN (root mean square, with the stretches' anharmonicity taken out), which just misses our bar of 5%. HSE06's gap of amorphous InGaZnO₄ is 21% under measured ones, and DD-PBE0's and HISS's are 8 to 9% over."], "members": [{"member": "cell 1, site 123", "note": "Its own metals are InZn2.", "r²SCAN": 0.86, "HSE06": 0.79, "DD-PBE0": 0.46, "HISS": 0.48, "HSE06, relaxed": 0.76}, {"member": "cell 1, site 124", "note": "Its own metals are In2.", "r²SCAN": 0.36, "HSE06": 0.14, "DD-PBE0": -0.2, "HISS": -0.43, "HSE06, relaxed": 0.09}, {"member": "cell 1, site 98", "note": "Its own metals are In2Zn.", "r²SCAN": 1.23, "HSE06": 1.14, "DD-PBE0": 0.81, "HISS": 0.88, "HSE06, relaxed": 1.11}, {"member": "cell 2, site 129", "note": "Its own metals are InHf2Zn.", "r²SCAN": 1.12, "HSE06": 0.93, "DD-PBE0": 0.6, "HISS": 0.54, "HSE06, relaxed": 0.88}, {"member": "cell 2, site 131", "note": "Its own metals are Zn.", "r²SCAN": 1.17, "HSE06": 0.96, "DD-PBE0": 0.64, "HISS": 0.48, "HSE06, relaxed": 0.93}, {"member": "cell 2, site 99", "note": "Its own metals are Zn.", "r²SCAN": 1.18, "HSE06": 0.96, "DD-PBE0": 0.64, "HISS": 0.47, "HSE06, relaxed": 0.93}, {"member": "cell 3, site 108", "note": "Its own metals are Zn2.", "HSE06": 0.72, "DD-PBE0": 0.39, "HISS": 0.46, "HSE06, relaxed": 0.69}, {"member": "cell 3, site 78", "note": "Its own metals are InZn. Its defect led to a lower form of the cell.", "r²SCAN": 0.78, "HSE06": 0.54, "DD-PBE0": 0.22, "HISS": 0.01, "HSE06, relaxed": 0.51}, {"member": "cell 3, site 84", "note": "Its own metals are In2.", "r²SCAN": 0.32, "HSE06": 0.04, "DD-PBE0": -0.29, "HISS": -0.46, "HSE06, relaxed": 0.02}, {"member": "cell 4, site 114", "note": "Its own metals are In2.", "r²SCAN": 1.04, "HSE06": 0.96, "DD-PBE0": 0.62, "HISS": 0.61, "HSE06, relaxed": 0.92}, {"member": "cell 4, site 125", "note": "Its own metals are InZn.", "r²SCAN": 0.31, "HSE06": 0.24, "DD-PBE0": -0.09, "HISS": -0.12, "HSE06, relaxed": 0.2}, {"member": "cell 4, site 89", "note": "Its own metals are Zn2.", "r²SCAN": 0.37, "HSE06": 0.3, "DD-PBE0": -0.04, "HISS": -0.07, "HSE06, relaxed": 0.26}, {"member": "cell 5, site 60", "note": "Its own metals are In2.", "r²SCAN": 0.97, "HSE06": 0.72, "DD-PBE0": 0.39, "HISS": 0.21, "HSE06, relaxed": 0.68}, {"member": "cell 5, site 66", "note": "Its own metals are Zn2.", "r²SCAN": 0.91, "HSE06": 0.82, "DD-PBE0": 0.49, "HISS": 0.51, "HSE06, relaxed": 0.78}, {"member": "cell 5, site 77", "note": "Its own metals are In2Zn.", "HSE06": 0.53, "DD-PBE0": 0.2, "HISS": 0.12, "HSE06, relaxed": 0.5}, {"member": "cell 6, site 61", "note": "Its own metals are InHf.", "r²SCAN": 1.07, "HSE06": 1.0, "DD-PBE0": 0.67, "HISS": 0.72, "HSE06, relaxed": 0.96}, {"member": "cell 6, site 91", "note": "Its own metals are InZn.", "r²SCAN": 1.1, "HSE06": 1.01, "DD-PBE0": 0.69, "HISS": 0.68, "HSE06, relaxed": 0.97}, {"member": "cell 6, site 97", "note": "Its own metals are In2.", "r²SCAN": 1.05, "HSE06": 0.93, "DD-PBE0": 0.61, "HISS": 0.59, "HSE06, relaxed": 0.89}]}, {"quantity": "the energy at charge −1 of the hydroxyl beside trapped electrons, over H⁻'s, in eV", "methods_and_checks": ["Plane-wave PAW DFT, in periodic amorphous cells of 52 to 72 metal atoms that a learned potential quenched and r²SCAN relaxed. r²SCAN found the structures, and the hybrids are single points there. DD-PBE0 has 1/ε∞ of exact exchange, and HISS is a double range-separated hybrid. \"HSE06, relaxed\" is no single point, but has each structure converged again in HSE06. At each charge DFT relaxed starting structures about the site, and for a full shell that stayed there a learned potential proposed more. The lowest form at the site was taken, which needn't be the lowest in the cell. Where hops were searched, it then settled, step by step, into any lower minimum that it reaches with its electrons kept, either over less than 0.2 eV or, if that minimum is no hop away, by a way no higher than its lowest hop. Values are for the settled form unless they say otherwise. H was searched throughout one sphere, of radius 3.5 Å about an O, so its forms lie at different places. At +1 it's a hydroxyl. At −1 it was searched as H⁻ on metal, and separately as a hydroxyl beside two electrons that metals trap within 4.2 Å of the H, and a level takes the lower of those in each method unless it says otherwise. That second search mostly began by drawing two metals together as the O between them made way, or by making room for a lone pair on any Sn, Sb or Ge. It had no learned potential, hops or settling, so how fast its form arises is unknown, and charge 0 wasn't started from it. A formation energy has the Fermi level at the conduction edge, counts O from ½O₂ and H from ½H₂ at rest, and has Kumagai and Oba's correction for a charge's images. A level (q/q′) is the Fermi level at which those charges tie. Levels are counted from the same method's conduction edge in the perfect cell, with its atoms at rest, so a negative one is in the gap and a positive one in the band. A site that has no such form, as one that traps nothing, has no value. A random sample of defects was repeated, across some tens of amorphous oxides of In or Sn with various other cations. From each method's conduction edge, 136 levels lay on average 0.53 eV higher in r²SCAN than in the RPA with G₀W₀'s edge, and 0.38 higher in HSE06 (20 and 14% of G₀W₀'s gap). DD-PBE0's and HISS's differed from the RPA's by 2 and 4% of it (root mean squares), though their gaps are 19 and 23% wider. None of those was a one-electron level, or that of a hydroxyl's own search. Shallow forms may ionise in a larger cell. Nothing that this method gives for defects in this film has been checked against measurements. Against six measured amorphous oxides with Sn or Mg, HSE06's gaps were on average 31% too narrow, and HISS's and DD-PBE0's 12 and 15% off (root mean squares). What follows is of the same method in oxides of In, Ga and Zn alone. We found no measured thermodynamic level or formation energy of this defect in an amorphous film, so those and their trends with composition are unchecked. r²SCAN and HSE06 make H a shallow donor in crystalline ZnO, In₂O₃ and β-Ga₂O₃, as H or muonium is observed to be, while DD-PBE0 and HISS put its (+1/−1) level 0.3 eV under β-Ga₂O₃'s conduction edge. In dense amorphous InGaZnO₄ each method makes the lowest H⁺ stabler than the lowest H⁻ up to the conduction edge, in all eight cells, and in HSE06 no neutral atom was stable at any of 58 sites, as measured carriers and muons imply. A hydroxyl beside two trapped electrons, which was searched after that check, is stabler than the cell's lowest H⁺ at the edge in one of them in DD-PBE0 and HISS, and in none in r²SCAN or HSE06. With no bar set, H⁻'s filled level there (at the 50 or so sites where it stood out from the valence band) was on average 27% shallower in HSE06 than a measured state that grows with H but may be OH's, and 3 to 6% deeper in HISS and DD-PBE0. Five of hydrogen's harmonic wavenumbers in crystalline ZnO and In₂O₃ were 5.3% from measured ones in r²SCAN (root mean square, with the stretches' anharmonicity taken out), which just misses our bar of 5%. HSE06's gap of amorphous InGaZnO₄ is 21% under measured ones, and DD-PBE0's and HISS's are 8 to 9% over."], "members": [{"member": "cell 1, site 123", "r²SCAN": 0.12, "HSE06": -0.24, "DD-PBE0": -0.23, "HISS": -0.39, "HSE06, relaxed": -0.26}, {"member": "cell 1, site 124", "r²SCAN": -0.24, "HSE06": -0.39, "DD-PBE0": -0.37, "HISS": -0.27, "HSE06, relaxed": -0.34}, {"member": "cell 1, site 98", "r²SCAN": -0.75, "HSE06": -1.06, "DD-PBE0": -1.06, "HISS": -1.35, "HSE06, relaxed": -1.05}, {"member": "cell 2, site 129", "r²SCAN": -0.21, "HSE06": -0.07, "DD-PBE0": -0.08, "HISS": 0.18, "HSE06, relaxed": -0.08}, {"member": "cell 2, site 131", "r²SCAN": -0.27, "HSE06": -0.11, "DD-PBE0": -0.11, "HISS": 0.25, "HSE06, relaxed": -0.12}, {"member": "cell 2, site 99", "note": "Its trapped form is shallow in r²SCAN.", "r²SCAN": -0.42, "HSE06": -0.52, "DD-PBE0": -0.5, "HISS": -0.25, "HSE06, relaxed": -0.56}, {"member": "cell 3, site 108", "r²SCAN": 0.02, "HSE06": 0.0, "DD-PBE0": 0.01, "HISS": 0.3, "HSE06, relaxed": 0.02}, {"member": "cell 3, site 78", "note": "Its defect led to a lower form of the cell. Its trapped form is shallow in r²SCAN.", "r²SCAN": -0.39, "HSE06": -0.39, "DD-PBE0": -0.37, "HISS": -0.02, "HSE06, relaxed": -0.41}, {"member": "cell 3, site 84", "r²SCAN": -0.01, "HSE06": -0.08, "DD-PBE0": -0.08, "HISS": 0.08, "HSE06, relaxed": -0.09}, {"member": "cell 4, site 114", "r²SCAN": 0.03, "HSE06": -0.06, "DD-PBE0": -0.05, "HISS": 0.06, "HSE06, relaxed": -0.06}, {"member": "cell 4, site 125", "r²SCAN": -0.08, "HSE06": -0.15, "DD-PBE0": -0.14, "HISS": 0.04, "HSE06, relaxed": -0.14}, {"member": "cell 4, site 89", "r²SCAN": -0.24, "HSE06": -0.33, "DD-PBE0": -0.32, "HISS": -0.18, "HSE06, relaxed": -0.31}, {"member": "cell 5, site 60", "note": "Its trapped form is shallow in r²SCAN.", "r²SCAN": -0.29, "HSE06": -0.29, "DD-PBE0": -0.28, "HISS": -0.05, "HSE06, relaxed": -0.3}, {"member": "cell 5, site 66", "note": "Its trapped form is shallow in r²SCAN.", "r²SCAN": -0.29, "HSE06": -0.35, "DD-PBE0": -0.33, "HISS": -0.19, "HSE06, relaxed": -0.34}, {"member": "cell 5, site 77", "r²SCAN": -0.17, "HSE06": -0.3, "DD-PBE0": -0.29, "HISS": -0.23, "HSE06, relaxed": -0.31}, {"member": "cell 6, site 61", "r²SCAN": -0.76, "HSE06": -1.0, "DD-PBE0": -0.99, "HISS": -1.04, "HSE06, relaxed": -0.98}, {"member": "cell 6, site 91", "r²SCAN": -0.37, "HSE06": -0.37, "DD-PBE0": -0.36, "HISS": -0.07, "HSE06, relaxed": -0.36}, {"member": "cell 6, site 97", "r²SCAN": -0.86, "HSE06": -0.98, "DD-PBE0": -0.99, "HISS": -0.99, "HSE06, relaxed": -0.97}], "agreement": {"margin": 0.05, "all methods": {"on_each_member's_sign": {"agree": 9, "disagree": 5, "too_close_to_tell": 4}, "on_each_pair's_order": {"agree": 90, "disagree": 32, "too_close_to_tell": 31}}, "HSE06 against r²SCAN": {"on_each_member's_sign": {"agree": 14, "disagree": 1, "too_close_to_tell": 3}, "on_each_pair's_order": {"agree": 108, "disagree": 9, "too_close_to_tell": 36}, "mean_difference": -0.0839, "mean_absolute_difference_as_percent_of_the_mean_size": 38.2, "mean_absolute_difference_in_changes_between_members_as_percent_of_their_mean_size": 47.1}, "DD-PBE0 against r²SCAN": {"on_each_member's_sign": {"agree": 14, "disagree": 1, "too_close_to_tell": 3}, "on_each_pair's_order": {"agree": 108, "disagree": 9, "too_close_to_tell": 36}, "mean_difference": -0.0756, "mean_absolute_difference_as_percent_of_the_mean_size": 36.6, "mean_absolute_difference_in_changes_between_members_as_percent_of_their_mean_size": 46.8}, "HISS against r²SCAN": {"on_each_member's_sign": {"agree": 9, "disagree": 3, "too_close_to_tell": 6}, "on_each_pair's_order": {"agree": 90, "disagree": 32, "too_close_to_tell": 31}, "mean_difference": 0.0589, "mean_absolute_difference_as_percent_of_the_mean_size": 77.5, "mean_absolute_difference_in_changes_between_members_as_percent_of_their_mean_size": 107.9}, "HSE06, relaxed against r²SCAN": {"on_each_member's_sign": {"agree": 14, "disagree": 1, "too_close_to_tell": 3}, "on_each_pair's_order": {"agree": 106, "disagree": 9, "too_close_to_tell": 38}, "mean_difference": -0.0822, "mean_absolute_difference_as_percent_of_the_mean_size": 37.3, "mean_absolute_difference_in_changes_between_members_as_percent_of_their_mean_size": 46.3}}}, {"quantity": "the barrier of the lowest hop found at charge +1 (the proton moves to another O), in eV"}, {"quantity": "the barrier of the lowest hop found at charge −1 (H moves among the metals), in eV"}, {"quantity": "the barrier of the lowest hop found at charge −1 (from H on metal to a hydroxyl), in eV"}]}